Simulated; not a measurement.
{"formula": "RbPdF4", "space_group": "C2/c", "property": "orbital make-up of the electronic states", "method": {"name": "r²SCAN, with Löwdin's projections of the states", "program": "our DFT code", "known_error": "In our tests on 61 crystals, our DFT code and VASP agreed within 0.05 eV on a centre and 1 point on a share nine times in ten, but another choice of orbitals often changes a share by 10 to 60% of itself, and typically moves a centre by 0.1 eV, or by 0.3 for an early metal's d and 0.7 for a metal's p."}, "notes": ["Our DFT code projects the states on free atoms' orbitals, made orthogonal by Löwdin's method, and our own script averages over energy, so counts and shares are approximate.", "A shell's centre is the mean energy of the middle 80% of its filled states, over all its element's atoms, and its marks are the means around their 10% and 90% points. Its count includes its share of the bonds, so a formally empty shell has one too.", "What a shell has below the lowest energy that is counted, as in the 2s bands of N, O and F, is left out, so its count can be short.", "Energies are from the valence-band top, and states are counted down to −12 eV, or −17 for Rb 4p. A shell may have gaps between its marks, so its centre is a mean and needn't be a level. Weight in a distant band can pull a mark far out, and the centre too.", "The shares of the highest filled and the lowest empty state are means over any states that are degenerate with them. Those within 0.3 eV can differ, since a flatter band nearby can outweigh that state.", "The rest of the states lies in shells that aren't named, such as most elements' outer s, or in no orbital, as between the atoms. Most metals' empty p shells aren't projected on, so their neighbours' counts and shares take in part of that weight.", "These states are calculated without spin–orbit coupling, which would split Rb 4p.", "The remaining notes are on the crystal's structure and ground state.", "r²SCAN can choose the wrong magnetic order, or give one to a crystal that really has none."], "caution": "The crystal's structure or ground state is in some doubt; see the notes after the results.", "structure": {"cell": {"a": 13.933, "b": 5.624, "c": 5.376, "beta": 114.53}, "sites": [["Rb", "4e", 0, 0.2362, 0.25], ["Pd", "4c", 0.25, 0.25, 0], ["F", "8f", 0.1019, 0.3204, 0.8775], ["F", "8f", 0.2116, 0.0775, 0.6467]], "relaxed_in": "r²SCAN", "starting_structure": "a calculated one from the Alexandria database"}, "values": {"filled_shells": {"Rb 4p": {"electrons_per_atom": 6.0, "centre_eV": -8.89, "lower_mark_eV": -9.2, "upper_mark_eV": -8.6}, "Pd 4d": {"electrons_per_atom": 7.9, "centre_eV": -2.86, "lower_mark_eV": -6.0, "upper_mark_eV": -0.7}, "F 2p": {"electrons_per_atom": 5.6, "centre_eV": -3.72, "lower_mark_eV": -5.8, "upper_mark_eV": -1.7}}, "shares_within_0.3_eV_of_the_valence_band_top_percent": {"Pd 4d": 57, "F 2p": 38, "the rest": 5}, "shares_within_0.3_eV_of_the_conduction_band_bottom_percent": {"Pd 4d": 63, "F 2p": 30, "the rest": 7}, "shares_of_the_highest_filled_state_percent": {"Pd 4d": 54, "F 2p": 42, "the rest": 4}, "shares_of_the_lowest_empty_state_percent": {"Pd 4d": 65, "F 2p": 28, "the rest": 7}}, "ground_state": {"method": "r²SCAN", "program": "our DFT code", "energy_above_hull_meV_per_atom": 35, "magnetic_order": "antiferromagnetic"}, "notes_on_the_results": {"notes": ["The highest energy at which Rb 4p holds most of the states is −8.60 eV, and the next band begins 1.80 eV above that.", "The remaining notes are on the crystal's structure and ground state.", "Without a U, the gap in r²SCAN of a compound with moments on an open d shell can be several times too narrow."]}, "run_times": {"this_property": ["Our DFT code, r²SCAN single point with density of states (24 atoms, 90 k-points, 550-point k-mesh for the density of states, spin-polarised): 4.3 min on 16 vCPUs (Intel Xeon)."]}}